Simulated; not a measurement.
{"formula": "Li2(OH)Cl", "space_group": "Pnma", "property": "band gap", "method": {"name": "HSE06, without phonons or spin–orbit coupling, but for the values that name the coupling", "program": "dft"}, "values": {"band_gap_eV": 6.89, "gap_type": "direct", "valence_top_at": "Γ", "conduction_bottom_at": "Γ", "least_direct_gap_eV": 6.89, "band_gap_with_spin_orbit_eV": 6.89}, "structure": {"cell": {"a": 9.619, "b": 5.398, "c": 5.665}, "sites": [["Li", "8d", 0.1189, 0.0002, 0.0654], ["O", "4c", 0.4792, 0.25, 0.3889], ["H", "4c", 0.4447, 0.25, 0.2288], ["Cl", "4c", 0.2969, 0.25, 0.8854]], "relaxed_in": "r²SCAN", "starting_structure": "a calculated one from the Materials Project"}, "ground_state": {"method": "r²SCAN", "program": "dft", "energy_above_hull_meV_per_atom": 2, "band_gap_eV": 5.86, "magnetic_order": "none"}, "notes_on_the_results": {"notes": ["Spin–orbit coupling doesn't change the gap in r²SCAN on this structure, and so is taken not to change HSE06's."], "on_the_method": {"known_error": "In our tests on 19 crystals other than halides to which it gave over 6 eV, HSE06 missed the measured gap, mostly an edge of absorption, by 0.65 eV on average, and was usually too narrow."}}, "run_times": {"this_property": ["HSE06 single point with band energies (20 atoms, 18 k-points, bands at 7 k-points): 7 s on 16 vCPUs (AMD EPYC).", "r²SCAN+SOC single point with band energies (20 atoms, 36 k-points, with a search for the band edges over many further k-points): 23 s on 16 vCPUs (Intel Xeon).", "Together these used 8.0 vCPU-minutes.", "Of these, the runs added for a study of the band edges with spin–orbit coupling (methods run: r²SCAN+SOC) used 6.1 vCPU-minutes.", "A calculation may also rest on runs that weren't added for it."]}}